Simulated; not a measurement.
{"formula": "KPb2Cl5", "space_group": "P2_1/c", "property": "the optical frequencies, with the atoms that move in each", "method": {"name": "lattice dynamics at Γ, starting from the crystal as relaxed in vdW-DF-cx", "program": "VASP 6.6.1", "run_in": "vdW-DF-cx", "as_run": ["VASP calculated the vibrations at Γ from displacements in vdW-DF-cx, for the relaxed crystal."], "in_general": "The harmonic frequencies at the zone centre of the primitive cell are calculated in the ground state's own method and magnetic order, for a metal or an insulator. They leave out the longitudinal shift, anharmonicity and the rest of the zone, so they can't show that a crystal is stable. Against 15 or more crystals' measurements, r²SCAN's and HSE06's highest frequency was typically 2 or 3% off, more if soft. Our DFT code gives the force constants, or VASP the forces on displaced atoms, from which our own scripts take them. The scripts impose the crystal's symmetry and the acoustic sum rule, and find the modes."}, "notes": ["VASP calculated the vibrations at Γ from displacements in vdW-DF-cx, for the relaxed crystal."], "values": {"lowest_optical_vibration_at_Γ_in_cm⁻¹": 29, "highest_vibration_at_Γ_without_the_longitudinal_shift_in_cm⁻¹": 214}, "structure": {"cell": {"a": 8.829, "b": 7.862, "c": 12.416, "beta": 90.03}, "sites": [["K", "4e", 0.009, 0.0527, 0.3306], ["Pb", "4e", 0.2467, 0.5693, 0.4933], ["Pb", "4e", 0.505, 0.0166, 0.3241], ["Cl", "4e", 0.0415, 0.1786, 0.0838], ["Cl", "4e", 0.2657, 0.6891, 0.7217], ["Cl", "4e", 0.2745, 0.1575, 0.8119], ["Cl", "4e", 0.2765, 0.5402, 0.9986], ["Cl", "4e", 0.4573, 0.1674, 0.098]], "relaxed_in": "vdW-DF-cx", "starting_structure": "a measured one from the Crystallography Open Database"}, "notes_on_the_results": {"notes": ["Optical vibrations at Γ in cm⁻¹, each with the element that has the largest share of its kinetic energy: 29 (94% Pb), 35 (84% Pb), 35 (83% Pb), 38 (92% Pb), 39 (96% Pb), 39 (84% Pb), 40 (87% Pb), 41 (61% Pb), 43 (86% Pb), 46 (77% Pb), 46 (80% Pb), 47 (54% Pb), 51 (77% Pb), 51 (84% Pb), 54 (49% Cl), 57 (63% Pb), 57 (70% Pb), 58 (72% Pb), 62 (73% Pb), 65 (48% Cl), 66 (78% Pb), 67 (52% Pb), 74 (56% K), 74 (59% Cl), 75 (38% K), 76 (78% Cl), 78 (49% Pb), 80 (52% K), 81 (71% Cl), 83 (77% Cl), 84 (48% Cl), 88 (49% Pb), 91 (83% Cl), 92 (55% K), 92 (67% Cl), 93 (65% K), 97 (49% K), 103 (67% Cl), 103 (66% Cl), 104 (54% Cl), 105 (61% K), 108 (47% K), 109 (60% K), 110 (80% Cl), 111 (50% Cl), 112 (88% Cl), 113 (78% Cl), 115 (86% Cl), 115 (79% Cl), 117 (70% Cl), 118 (63% K), 120 (87% Cl), 125 (53% K), 126 (82% Cl), 128 (86% Cl), 129 (96% Cl), 129 (90% Cl), 130 (88% Cl), 133 (96% Cl), 134 (93% Cl), 135 (77% Cl), 136 (94% Cl), 139 (94% Cl), 140 (95% Cl), 142 (96% Cl), 143 (93% Cl), 146 (94% Cl), 147 (97% Cl), 150 (96% Cl), 152 (93% Cl), 156 (87% Cl), 156 (95% Cl), 156 (97% Cl), 156 (97% Cl), 160 (95% Cl), 161 (94% Cl), 164 (97% Cl), 164 (95% Cl), 165 (95% Cl), 166 (98% Cl), 171 (92% Cl), 174 (96% Cl), 177 (95% Cl), 177 (95% Cl), 188 (95% Cl), 194 (96% Cl), 195 (94% Cl), 197 (98% Cl), 202 (96% Cl), 207 (97% Cl), 210 (94% Cl), 212 (97% Cl), 214 (99% Cl). In a polar crystal these are the transverse frequencies.", "Each element's frequency in cm⁻¹, if one of its atoms moved in every primitive cell, all in step, with the other atoms held, as a root mean square over sites and directions: K 99, Pb 69 and Cl 142. The root mean square of all the frequencies at Γ, with the three acoustic ones as zero, is 122 cm⁻¹."]}, "run_times": {"this_calculation": ["VASP, vdW-DF-cx forces in one displaced cell for Γ phonons, 48 runs (32 atoms, 18 k-points): 6.0 to 18 min each on 16 vCPUs, summing to 8.9 h."]}}